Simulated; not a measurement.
{"formula": "C8H8Cl4N4Pt", "space_group": "Cmce", "property": "spin–orbit splittings at the band edges", "method": {"name": "r²SCAN with spin–orbit coupling", "program": "dft", "known_error": "In our tests on 11 semiconductors with no atom heavier than tellurium, r²SCAN's split-off energies were typically 5% under the measured ones (in Carrier and Wei, arXiv:cond-mat/0403409), while its gaps are usually too narrow, and its spin splittings have had only one test against measurement (Sakano et al., arXiv:1205.3005)."}, "notes": ["The bands, and so the gap, were made self-consistent with spin–orbit coupling, with no atom moved.", "The crystal has an inversion, which with time reversal keeps every level twofold, so no band's spins are split.", "Coordinates of k are in the reciprocal axes of the conventional cell.", "The remaining notes are on the crystal's structure and ground state.", "In a crystal of molecules, the gap in r²SCAN+rVV10 was typically 35 to 45% narrower than by G₀W₀ in our tests."], "values": {"r²SCAN_gap_without_the_coupling_eV": 2.38, "r²SCAN_gap_with_the_coupling_eV": 2.35, "valence_top_at": "near k = (0.33, 0, 0.5)", "conduction_bottom_at": "zone-boundary point k = (0.5, 0.5, 0.5)", "valence_spin_splitting_meV": 0, "valence_spin_splitting_coefficient_α_eV_Å": 0, "conduction_spin_splitting_meV": 0, "conduction_spin_splitting_coefficient_α_eV_Å": 0}, "structure": {"cell": {"a": 7.085, "b": 14.364, "c": 11.893}, "sites": [["Pt", "4a", 0, 0, 0], ["C", "8f", 0, 0.0508, 0.7614], ["C", "8f", 0, 0.1085, 0.6679], ["C", "8f", 0, 0.1806, 0.8763], ["C", "8f", 0, 0.2358, 0.7803], ["N", "8f", 0, 0.0877, 0.8647], ["N", "8f", 0, 0.2009, 0.6767], ["H", "8f", 0, 0.0239, 0.2459], ["H", "8f", 0, 0.0781, 0.5846], ["H", "8f", 0, 0.189, 0.2884], ["H", "8f", 0, 0.2092, 0.9606], ["Cl", "16g", 0.2326, 0.091, 0.084]], "relaxed_in": "r²SCAN+rVV10", "starting_structure": "a measured one from the Crystallography Open Database"}, "ground_state": {"method": "r²SCAN+rVV10", "program": "dft", "energy_above_hull_meV_per_atom": 268, "magnetic_order": "none"}, "notes_on_the_results": {"notes": ["Without the coupling, neither edge is a threefold level that lies clear of the other bands, so no split-off energy is given."]}, "run_times": {"this_property": ["r²SCAN single point (50 atoms, 16 k-points): 37 s on 4 vCPUs (Intel Xeon).", "r²SCAN single point (50 atoms, 80 k-points): 15 s on 16 vCPUs (Intel Xeon).", "r²SCAN single point with band energies, 3 runs (50 atoms, 16 k-points): from 10 s (bands at 17 k-points) to 32 s (bands at 44 k-points) on 16 vCPUs, summing to 64 s.", "r²SCAN+SOC single point with band energies (50 atoms, 16 k-points, with a search for the band edges over many further k-points): 39 s on 16 vCPUs (Intel Xeon).", "Together these used 34 vCPU-minutes."]}}